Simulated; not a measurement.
{"guest": "S", "face": "tetragonal WSi₂(112)", "about": "S in place of W, from the face inwards. That bears on whether it gathers at the face of a growing film of WSi2, or is buried in it. The face was cut from the crystal with a = 3.23, c = 7.86 Å, with Si outermost. Its outer atoms shift off their symmetric places, in patterns that lie within 0.02 eV a cell of one another.", "method": "Plane-wave PAW DFT in VASP 6.6.1, with its usual datasets at 450 eV. rev-vdW-DF2 made the structures, from the proposals of the learned potential PET-MAD. RPBE, BEEF-vdW and r²SCAN+rVV10 are single points on those, with all lengths scaled to each one's own lattice. The face is an ideal one, in a small cell with no other defect, and energies are electronic unless they say otherwise. The slab is W20Si48, 10.4 Å thick with its lowest 20 atoms held, in a cell of 0.83 nm² by 24 Å. Its k-mesh is 3×2 shifted for structures and 4×4 shifted for energies, which are extrapolated from a Gaussian smearing of 0.2 eV, and have a dipole correction. The slab's runs have no spin, and each state was tested for a magnet from one start in rev-vdW-DF2. Against rev-vdW-DF2's, lengths are +0.5% in RPBE, +0.0% in BEEF-vdW, -0.6% in r²SCAN+rVV10. The guest is counted from H2S less H2, in the gas, and the atom that it replaces from solid W, which needn't be in equilibrium with this compound.", "search": "One W atom was replaced in each of 3 of its planes. At each site, PET-MAD relaxed 32 starts up to 1.5 Å off the site, and DFT the lowest one or two that stayed within 2.4 Å of it and left the other atoms on theirs. Any structure in which whole planes of the film had slid was set aside, even if lower, since these values are for the unfaulted film. The guest may be lower between the atoms, on top of the face, or where a neighbour has filled the site, none of which is sought here, and nor is any barrier.", "known_errors": ["Our check against measurements, mostly quoted ones, had only lone atoms in pure metals, with no halogen and only two on a lattice site. It added the interstitials' zero-point energies. For the deepest H's energy against the enthalpy of solution in the bulk, in 14 cases (H), rev-vdW-DF2 was off by a mean 0.11 eV (24% of their mean size), and by 21% in the changes between them, which met our mark. The first figure is 42% in RPBE, 52% in BEEF-vdW and 23% in r²SCAN+rVV10. For the face's state against the deepest, beside the enthalpy of segregation, in 15 cases (C, S, Si and H), rev-vdW-DF2 was off by a mean 0.29 eV (23% of their mean size), and by 56% in the changes between them, which missed our mark. The first figure is 25% in RPBE, 25% in BEEF-vdW and 30% in r²SCAN+rVV10. Those on a lattice site were off by 0.70 eV (50%) and 0.75 eV (79%), against measurements that we had marked beforehand as weak.", "In random samples, the differences between a case's states and tops moved by a mean 0.01 eV (1% of their mean size) and at most 0.10 eV, in 174 cases, with two more k-points each way in rev-vdW-DF2. Lone atoms' formation energies then moved by a mean 0.01 eV (1% of their mean size) and at most 0.14 eV, in 171 cases. The Bader charges' grid wasn't tested.", "Our DFT code, a second code with its own datasets, differed on the energies between states and tops by a mean 0.02 eV (1% of their mean size) and at most 0.14 eV, in 122 cases, and in r²SCAN+rVV10 by a mean 0.02 eV (1% of their mean size) and at most 0.15 eV, in 122 cases. It didn't repeat the formation energies.", "On lattice sites, a larger slab moved those differences in rev-vdW-DF2 by a mean 0.11 eV (13% of their mean size) and at most 0.53 eV, in 18 cases, and the formation energies by a mean 0.09 eV (5% of their mean size) and at most 0.59 eV, in 20 cases.", "Between the atoms, a larger slab moved those differences in rev-vdW-DF2 by a mean 0.08 eV (4% of their mean size) and at most 0.37 eV, in 9 cases, and the formation energies by a mean 0.05 eV (4% of their mean size) and at most 0.20 eV, in 9 cases.", "With three times the starts, on the same potential, 1 of 119 states and 1 of 15 tops were new or over 0.05 eV lower."], "sites": [{"site_under_the_outermost_atoms_Å": 1.2, "the_guest_lies": "beside or over the vacancy, rather than in it", "formation_energy_eV": {"rev-vdW-DF2": 2.01, "RPBE": 2.69, "BEEF-vdW": 2.41, "r²SCAN+rVV10": 2.6, "range": "0.68 eV, 28% of their mean size", "signs": "agree"}, "energy_over_that_at_5.1_Å_eV": {"rev-vdW-DF2": -1.93, "RPBE": -1.92, "BEEF-vdW": -2.03, "r²SCAN+rVV10": -2.14, "range": "0.22 eV, 11% of their mean size", "signs": "agree"}, "in_rev-vdW-DF2": {"move_off_the_site_Å": 1.2, "height_over_the_clean_face's_outermost_atoms_Å": -0.67, "nearest_neighbours_Å": {"Si": [2.3, 2.31, 2.33]}, "bader_charge_e": -1.18, "largest_move_of_a_film_atom_Å": 0.96, "it_and_its_neighbours_Å": "S 0.00 0.00 -0.67; Si 0.27 1.39 -2.48; Si 0.22 1.83 0.72; Si -2.04 0.15 -1.77"}}, {"site_under_the_outermost_atoms_Å": 3.1, "the_guest_lies": "beside or over the vacancy, rather than in it", "formation_energy_eV": {"rev-vdW-DF2": 3.12, "RPBE": 3.82, "BEEF-vdW": 3.62, "r²SCAN+rVV10": 3.79, "range": "0.70 eV, 20% of their mean size", "signs": "agree"}, "energy_over_that_at_5.1_Å_eV": {"rev-vdW-DF2": -0.81, "RPBE": -0.79, "BEEF-vdW": -0.82, "r²SCAN+rVV10": -0.95, "range": "0.16 eV, 19% of their mean size", "signs": "agree"}, "in_rev-vdW-DF2": {"move_off_the_site_Å": 0.95, "height_over_the_clean_face's_outermost_atoms_Å": -2.35, "nearest_neighbours_Å": {"Si": [2.24, 2.29, 2.38], "W": [2.53]}, "bader_charge_e": -1.22, "largest_move_of_a_film_atom_Å": 0.46, "it_and_its_neighbours_Å": "S 0.00 0.00 -2.35; Si -2.01 -0.97 -2.50; Si 0.43 0.49 -0.16; Si 0.38 -2.08 -1.25; W -1.80 1.39 -1.23"}}, {"site_under_the_outermost_atoms_Å": 5.1, "the_guest_lies": "beside or over the vacancy, rather than in it", "formation_energy_eV": {"rev-vdW-DF2": 3.94, "RPBE": 4.61, "BEEF-vdW": 4.43, "r²SCAN+rVV10": 4.74, "range": "0.80 eV, 18% of their mean size", "signs": "agree"}, "in_rev-vdW-DF2": {"move_off_the_site_Å": 0.87, "height_over_the_clean_face's_outermost_atoms_Å": -5.16, "nearest_neighbours_Å": {"Si": [2.25, 2.26, 2.3, 2.71, 2.74], "W": [2.6]}, "bader_charge_e": -1.32, "largest_move_of_a_film_atom_Å": 0.3, "it_and_its_neighbours_Å": "S 0.00 0.00 -5.16; Si -0.56 -1.69 -6.54; Si 2.00 -0.42 -4.20; Si -0.40 -1.72 -3.69; W 1.78 -0.41 -7.01; Si -0.49 0.71 -7.73; Si 1.87 1.92 -5.72"}}], "doubts": ["Some of these results are doubtful; see the notes after them."], "notes_on_the_results": {"doubts": ["The state at 1.2 Å isn't the lowest that was found. A structure with the guest over 2.4 Å from the site lies 1.02 eV lower, in rev-vdW-DF2 on the structures' mesh, and such structures weren't sought for themselves."]}, "run_times": ["rev-vdW-DF2 single points on a crystal at several volumes in VASP, 2 runs (1 to 3 atoms): 327 to 403 s each on 16 vCPUs (AMD EPYC, Intel Xeon).", "RPBE single points on a crystal at several volumes in VASP, 2 runs (1 to 3 atoms): 21 to 76 s each on 16 vCPUs (AMD EPYC, Intel Xeon).", "BEEF-vdW single points on a crystal at several volumes in VASP, 2 runs (1 to 3 atoms): 228 to 552 s each on 16 vCPUs (AMD EPYC, Intel Xeon).", "r²SCAN+rVV10 single points on a crystal at several volumes in VASP, 2 runs (1 to 3 atoms): 94 to 250 s each on 16 vCPUs (AMD EPYC).", "a search with the learned potential PET-MAD, 4 runs (68 atoms): 60 to 108 s each on 16 vCPUs (AMD EPYC, Intel Xeon).", "rev-vdW-DF2 relaxation of a slab in VASP, with the learned potential PET-MAD choosing the steps, 9 runs (68 atoms): 364 to 1,074 s each on 16 vCPUs (AMD EPYC, Intel Xeon).", "rev-vdW-DF2 single point on a slab in VASP, with Bader's charges by critic2, 4 runs (68 atoms): 488 to 649 s each on 16 vCPUs (AMD EPYC).", "RPBE, BEEF-vdW and r²SCAN+rVV10 single points on a slab in VASP, 4 runs (68 atoms): 3,207 to 4,638 s each on 16 vCPUs (AMD EPYC).", "rev-vdW-DF2 test for spin in VASP, 4 runs (68 atoms): 745 to 1,198 s each on 16 vCPUs (AMD EPYC, Intel Xeon).", "rev-vdW-DF2 relaxation of a molecule, and its single points in four functionals, in VASP, 2 runs (2 to 3 atoms): 132 to 206 s each on 16 vCPUs (AMD EPYC)."]}